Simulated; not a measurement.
{"formula": "KAgCl2", "space_group": "P2_1/c", "property": "refractive index and optical absorption", "method": {"name": "r²SCAN+rVV10 by independent particles, moved to HSE06's gap, without excitons, local fields, phonons or spin–orbit coupling", "program": "dft", "known_error": "In our tests on 54 crystals with direct gaps over 1.2 eV, it missed the refractive index measured below the gap by 3% on average, while Abbe numbers were about a quarter too high, and absorption near the edge was often only half the measured."}, "notes": ["The onsets share the error of HSE06's gap. In our tests on 80 compounds of Cu or Ag, HSE06 missed the measured gap by 0.35 eV on average, and was usually too narrow.", "The remaining notes are on the crystal's structure and ground state.", "r²SCAN+rVV10 puts Cu's and Ag's filled d levels too high, so such a compound's gap is typically 1 to 2 eV too narrow, and can close."], "values": {"refractive_index_at_long_wavelengths": 1.77, "electronic_permittivity": 3.15, "refractive_index_at_589_nm": 1.81, "refractive_index_at_589_nm_by_polarisation": {"at 44° from a": 1.77, "along b": 1.82, "at 30° from c": 1.83}, "birefringence_at_long_wavelengths": 0.057, "birefringence_at_589_nm": 0.063, "abbe_number": 30, "onset_of_direct_absorption_at_1_per_μm_eV": 3.83, "onset_above_band_gap_eV": 0.18, "onset_of_direct_absorption_at_10_per_μm_eV": 5.04, "direct_absorption_at_589_nm_per_μm": 0, "efficiency_of_an_ideal_solar_cell_0.5_μm_thick_by_direct_absorption_percent": 0.2}, "structure": {"cell": {"a": 7.409, "b": 7.755, "c": 7.344, "beta": 104.18}, "sites": [["K", "4e", 0.1908, 0.0641, 0.3102], ["Ag", "4e", 0.3456, 0.6174, 0.3822], ["Cl", "4e", 0.0969, 0.7394, 0.5221], ["Cl", "4e", 0.4339, 0.1379, 0.7147]], "relaxed_in": "r²SCAN+rVV10", "starting_structure": "a calculated one from the Alexandria database"}, "ground_state": {"method": "r²SCAN+rVV10", "program": "dft", "energy_above_hull_meV_per_atom": 16, "magnetic_order": "none"}, "notes_on_the_results": {"notes": ["Every transition is moved up by 0.99 eV, which makes the least direct gap 3.78 eV, as in HSE06. The band gap in HSE06 is 3.65 eV, and without phonons nothing is absorbed between the two.", "The transition across r²SCAN+rVV10's least direct gap, at Γ, is weak: its Kane energy 2|p|²/m is 0.63 eV, as a mean over polarisations. The first transition at that point whose mean Kane energy is 1 eV or more lies 3.03 eV higher.", "Some polarisation reaches 1 per μm at 3.78 eV, and at 4.32 eV all of them do, a spread of 0.54 eV. The first polarisation lies along b and the last at 17° from a, 90° apart.", "Up to 11 eV, the mean ε₂, smoothed by 0.1 eV, has peaks of 1.1 at 5.5 eV, 2.3 at 6.9 eV and 3.4 at 9.4 eV."]}, "run_times": {"this_property": ["HSE06 single point with band energies (16 atoms, 3×3×3 k-mesh, bands at 7 k-points): 50 s on 16 vCPUs (Intel Xeon).", "r²SCAN+rVV10 single point with independent-particle optics (16 atoms, 40 k-points, 159 bands, k·p interpolation between the k-points): 2.0 min on 4 vCPUs (Intel Xeon).", "r²SCAN+rVV10 single point with independent-particle optics (16 atoms, 40 k-points, 1 k-point for the optics, 33 empty bands): 45 s on 4 vCPUs (Intel Xeon).", "Together these used 24 vCPU-minutes."]}}